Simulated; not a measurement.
{"series": "Loss of Cl from MCl3(NEt2) as a radical, in the gas", "what_changes": "the central atom, M", "about": "These values are gathered from the members' own records, and the series may have further members that aren't given here. A pair of members is compared in the methods that have both. The methods disagree on it if two put it in opposite orders, each by more than any stated margin, and it's otherwise too close to tell if one is within that margin. Signs are counted likewise. A percentage is null where the mean size is within the margin. Agreement between methods doesn't show that they're right.", "quantities": [{"quantity": "the reaction's enthalpy at 298 K, in kJ/mol", "methods_and_checks": [{"for": ["TiCl3(NEt2)", "ZrCl3(NEt2)", "HfCl3(NEt2)"], "about": "Single points, in Gaussian bases, on PBE0-D3(BJ) structures, with shared vibrational and spin–orbit terms. CCSD(T) is in a triple-zeta basis, with MP2's correction to quadruple zeta. A member may never have been made. The check that follows covers only the members that are marked as within it. On 30 measured transition metals' bond enthalpies (nearly all to F, Cl or methyl, and none of them to Zr or Hf), ωB97M-V is off by a mean of 18 kJ/mol (4.8%), and passes the marks that were set beforehand."}, {"for": ["SiCl3(NEt2)", "GeCl3(NEt2)", "SnCl3(NEt2)"], "about": "Single points, in Gaussian bases, on PBE0-D3(BJ) structures, with shared vibrational and spin–orbit terms. CCSD(T) is in a triple-zeta basis, with MP2's correction to quadruple zeta. A member may never have been made. The check that follows covers only the members that are marked as within it. On 36 measured main-group bond enthalpies (nearly all to H, halogens or alkyls, and none of them to Ga or In), ωB97M-V is off by a mean of 10 kJ/mol (3.1%), and passes the marks that were set beforehand."}], "members": [{"member": "TiCl3(NEt2)", "note": "It's within the check.", "ωB97M-V": 388.1, "PBE0-D3(BJ)": 400.5, "r²SCAN-D4": 430.5, "ωB97M(2)": 413.1, "CCSD(T)": 410.5}, {"member": "ZrCl3(NEt2)", "ωB97M-V": 489.3, "PBE0-D3(BJ)": 485.4, "r²SCAN-D4": 490.6, "ωB97M(2)": 488.8, "CCSD(T)": 484.2}, {"member": "HfCl3(NEt2)", "ωB97M-V": 515.9, "PBE0-D3(BJ)": 508.9, "r²SCAN-D4": 513.3, "ωB97M(2)": 514.0, "CCSD(T)": 512.5}, {"member": "SiCl3(NEt2)", "note": "It's within the check.", "ωB97M-V": 470.5, "PBE0-D3(BJ)": 450.3, "r²SCAN-D4": 447.5, "ωB97M(2)": 465.3, "CCSD(T)": 458.6}, {"member": "GeCl3(NEt2)", "note": "It's within the check.", "ωB97M-V": 368.1, "PBE0-D3(BJ)": 358.5, "r²SCAN-D4": 349.7, "ωB97M(2)": 373.3, "CCSD(T)": 370.4}, {"member": "SnCl3(NEt2)", "note": "It's within the check.", "ωB97M-V": 329.5, "PBE0-D3(BJ)": 318.9, "r²SCAN-D4": 312.4, "ωB97M(2)": 335.2, "CCSD(T)": 324.2}], "agreement": {"margin": 4.0, "all methods": {"on_each_member's_sign": {"agree": 6, "disagree": 0}, "on_each_pair's_order": {"agree": 15, "disagree": 0}}, "PBE0-D3(BJ) against ωB97M-V": {"on_each_member's_sign": {"agree": 6, "disagree": 0}, "on_each_pair's_order": {"agree": 15, "disagree": 0}, "mean_difference": -6.48, "mean_absolute_difference_as_percent_of_the_mean_size": 2.5, "mean_absolute_difference_in_changes_between_members_as_percent_of_their_mean_size": 13.5}, "r²SCAN-D4 against ωB97M-V": {"on_each_member's_sign": {"agree": 6, "disagree": 0}, "on_each_pair's_order": {"agree": 15, "disagree": 0}, "mean_difference": -2.9, "mean_absolute_difference_as_percent_of_the_mean_size": 4.1, "mean_absolute_difference_in_changes_between_members_as_percent_of_their_mean_size": 29.1}, "ωB97M(2) against ωB97M-V": {"on_each_member's_sign": {"agree": 6, "disagree": 0}, "on_each_pair's_order": {"agree": 15, "disagree": 0}, "mean_difference": 4.72, "mean_absolute_difference_as_percent_of_the_mean_size": 1.7, "mean_absolute_difference_in_changes_between_members_as_percent_of_their_mean_size": 13.0}, "CCSD(T) against ωB97M-V": {"on_each_member's_sign": {"agree": 6, "disagree": 0}, "on_each_pair's_order": {"agree": 15, "disagree": 0}, "mean_difference": -0.167, "mean_absolute_difference_as_percent_of_the_mean_size": 2.0, "mean_absolute_difference_in_changes_between_members_as_percent_of_their_mean_size": 14.2}}}, {"quantity": "the length of the bond that breaks, in Å", "methods_and_checks": ["Relaxed in PBE0-D3(BJ), in the DFT code. On 33 measured gas-phase bond lengths, PBE0-D3(BJ) is off by a mean of 0.009 Å (0.5%), and passes the marks that were set beforehand."], "members": [{"member": "TiCl3(NEt2)", "PBE0-D3(BJ)": 2.21}, {"member": "ZrCl3(NEt2)", "PBE0-D3(BJ)": 2.358}, {"member": "HfCl3(NEt2)", "PBE0-D3(BJ)": 2.338}, {"member": "SiCl3(NEt2)", "PBE0-D3(BJ)": 2.049}, {"member": "GeCl3(NEt2)", "PBE0-D3(BJ)": 2.147}, {"member": "SnCl3(NEt2)", "PBE0-D3(BJ)": 2.321}]}]}